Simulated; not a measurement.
{"step": "SiF3N(CH3)2* → SiF2N(CH3)2* + F*", "face": "NiSi(111)", "about": "Part of a network of reactions for the thermal atomic layer deposition of NiSi on itself. The slab was cut from the crystal at rev-vdW-DF2's lattice (a = 5.156, b = 3.364, c = 5.600 Å), and is 8.2 Å thick, with its lowest 57% of atoms held and Ni and Si outermost. In rev-vdW-DF2 it had the lowest surface energy, by only 1 to 3%, of 39 endings of 9 low-index faces that aren't polar, each in its smallest cell, at chemical potentials midway between those of the film's equilibria with its two neighbouring solids. In rev-vdW-DF2's tests of this slab with Cl, CO and an adatom, a finer k-mesh than the energies' moved an energy of adsorption by up to 0.01 eV (0.8%), a wider cell (where the site was the same) by 0.009 eV (0.7%), and more held layers by 0.03 eV (2.3%), where the percentages are of those energies' mean size.", "method": "Plane-wave PAW DFT in our DFT code. rev-vdW-DF2 made the structures and vibrations, from starts that learned potentials proposed, and r²SCAN+rVV10, optB88-vdW and RPBE are single points on those structures. optB88-vdW is close kin to rev-vdW-DF2, so their agreement shows little, and RPBE has no dispersion, so it binds large fragments too weakly. A star marks what is adsorbed. Each fragment is alone in its cell on a clean face, where a film that grows is crowded and rough. Energies are electronic, with no zero-point energy unless they say so. The slab is Ni42Si48, with its lowest 51 atoms held, in a cell of 1.16 nm² by 27.5 Å, with a dipole correction. Its k-mesh is 2×2 shifted for structures and 3×3 shifted for energies, which are extrapolated from a Gaussian smearing of 0.2 eV. Each energy had a search for lower electronic states. rev-vdW-DF2's also tested for a magnet, and the other methods have spin only where it found one. Wavenumbers are with the slab held still, so by the reduced mass the stretch of a bond to one of its atoms is too low, by up to about half where that atom is much the lighter. Reactants and products are each at their lowest found, and apart, from runs that aren't among those timed here. For a metal complex that any cycle doses, a whole silane, H2, O2, O3 and N2O, that is only among the forms in which it lands from the gas. Free molecules and solids were relaxed in rev-vdW-DF2 too, in cells and meshes of their own, and each method has one cutoff for them and the slab. Atoms count as bonded within 1.22 times the sum of their covalent radii plus 0.1 Å, and hollows of different stacking aren't told apart.", "search": "The learned potential PET-MAD began 18 scans and 40 guesses with the bonds half made, and refined the lowest, which it also tried at 24 other places. Another learned potential climbed from 32 copies of the lowest tops. DFT tried 3 of the lowest paths, and a lower one may exist. Moves between sites and conformers are taken to be faster than the step. One calculator jumped between all these structures, which is the likely cause of any warning on its trajectory's energy.", "known_errors": ["Against 15 barriers of small molecules on Ru, Rh, Ir and NiAl, derived from measurements (three are those of functionals that match molecular beams, one of them RPBE), the mean absolute error was 0.41 eV (46% of the mean size) in rev-vdW-DF2, 0.50 (55%) in r²SCAN+rVV10, 0.35 (39%) in optB88-vdW and 0.16 (18%) in RPBE. On average rev-vdW-DF2 put the 7 from the gas 0.56 eV (77%) too low, the 5 splittings on the surface 0.29 eV (31%) too low and the 3 recombinations 0.28 eV (22%) too high. In rev-vdW-DF2, 29 differences between them of over 0.2 eV (0.87 on average) were 58% off, and 86% had the right sign. So rev-vdW-DF2 missed our pass mark (0.2 eV and 25%, with differences under 50% off and 85% right in sign). RPBE met it. Trends between faces are barely tested. No measured case had a halogen, a precursor or a large ligand, or was on Mo or a silicide.", "A random 162 steps were searched again on PET-MAD alone, about three times as hard and from another seed. In rev-vdW-DF2 its top was over 0.1 eV lower (about 14% of a typical barrier) in 24, and that much higher in 11. Only 10 of the lower ones were converged saddles that lead to the products, and those were at most 0.5 eV lower.", "As a test of the program alone, VASP made r²SCAN+rVV10 single points on the same structures for 1099 steps of smaller fragments without spin. Its barriers differed from our DFT code's by a mean 0.004 eV (0.6% of their mean size), and by at most 0.03."], "outcome": "The top is a saddle that was converged on DFT's forces, with a negative curvature along its mode. DFT relaxations from its two sides gave the structures before and after it. Those could stop at 0.05 eV/Å, so either may be a shelf and no true minimum. The saddle's mode hardly changes the reacting Si–F distance, so it's mainly another motion, such as a turn, a slide or an approach to the slab.", "top_above_the_reactants_eV": {"rev-vdW-DF2": 0.47, "r²SCAN+rVV10": 0.54, "optB88-vdW": 0.49, "RPBE": 0.69, "range": "0.22 eV, 40% of their mean size (0.07 eV without RPBE)"}, "top_above_the_free_molecule_eV": {"rev-vdW-DF2": -0.2, "r²SCAN+rVV10": -0.33, "optB88-vdW": -0.23, "RPBE": 1.11, "range": "1.44 eV, 308% of their mean size (0.13 eV without RPBE)", "signs": "differ, but only by RPBE's"}, "reaction_energy_eV": {"rev-vdW-DF2": -1.3, "r²SCAN+rVV10": -1.38, "optB88-vdW": -1.26, "RPBE": -1.25, "range": "0.13 eV, 10% of their mean size (0.12 eV without RPBE)", "signs": "agree"}, "rates": {"about": "By transition-state theory, at kT/h over the highest in free energy of the top and the two sides, with no tunnelling, diffusion or count of equivalent paths. Where two fragments meet, a constant is per site, and is to be multiplied by both coverages. The adsorbate's atoms vibrate harmonically on a rigid slab, with imaginary modes and those under 50 cm⁻¹ raised to that, which understates the entropy of what is loosely bound.", "°C": [200, 300, 400], "forward": {"rev-vdW-DF2_zero_point_change_to_the_top_eV": -0.02, "rev-vdW-DF2_prefactor_over_the_top_at_300_°C_per_s": "4.4e+11", "log10_rate_constant_per_s": {"rev-vdW-DF2": [6.8, 7.7, 8.3], "r²SCAN+rVV10": [6.0, 7.0, 7.7], "optB88-vdW": [6.5, 7.4, 8.1], "RPBE": [4.4, 5.7, 6.6], "range": [2.4, 2.0, 1.7], "range_without_RPBE": [0.8, 0.7, 0.6]}}, "backward": {"rev-vdW-DF2_zero_point_change_to_the_top_eV": 0.01, "rev-vdW-DF2_prefactor_over_the_top_at_300_°C_per_s": "1.9e+12", "log10_rate_constant_per_s": {"rev-vdW-DF2": [-6.6, -3.3, -1.0], "r²SCAN+rVV10": [-8.2, -4.7, -2.2], "optB88-vdW": [-6.5, -3.2, -0.9], "RPBE": [-8.5, -4.9, -2.3], "range": [2.0, 1.7, 1.4], "range_without_RPBE": [1.7, 1.5, 1.3]}}, "from_the_gas": {"about": "Of an ideal gas that is trapped at every collision, and then either leaves or takes this step, on 15 sites a nm².", "collisions_per_site_and_s_at_10_Pa": [7100.0, 6500.0, 6000.0], "log10_chance_per_collision": {"rev-vdW-DF2": [-4.6, -4.8, -4.9], "r²SCAN+rVV10": [-3.2, -3.6, -3.9], "optB88-vdW": [-4.3, -4.6, -4.7], "RPBE": [-18.6, -16.3, -14.7], "range": [15.4, 12.7, 10.8], "range_without_RPBE": [1.4, 1.2, 1.0]}}}, "in_rev-vdW-DF2": {"apart": {"SiF3N(CH3)2*": "N to 1 Si", "SiF2N(CH3)2*": "N to 1 Si; Si to 1 Ni and 1 Si", "F*": "F to 1 Si"}, "along_the_path": {"before": {"eV_against_the_top_on_the_structures_mesh": -0.47, "parting_Si10–F13_Å": 1.57, "bonded": "N to 1 Si"}, "top": {"eV_against_the_top_on_the_structures_mesh": 0.0, "parting_Si10–F13_Å": 1.68, "bonded": "N to 1 Si; Si to 1 Ni and 1 Si"}, "after": {"eV_against_the_top_on_the_structures_mesh": -1.09, "parting_Si10–F13_Å": 3.21, "bonded": "N to 1 Si; Si to 1 Ni and 1 Si; F to 1 Si"}}, "at_the_top": {"bonds_to_the_slab_Å": {"N5–Si(s)": [1.95], "Si10–Ni(s)": [2.52], "Si10–Si(s)": [2.8]}, "own_bonds_Å": {"C1–N5": 1.5, "N5–C6": 1.5, "N5–Si10": 1.88, "Si10–F11": 1.63, "Si10–F12": 1.65, "Si10–F13": 1.68}, "bader_charge_e": -0.53, "bader_charges_e": {"C1": 0.27, "N5": -1.52, "C6": 0.28, "Si10": 2.78, "F11": -0.84, "F12": -0.86, "F13": -0.86}, "work_function_eV": {"clean": 4.92, "with_it": 4.78}, "d_band_centre_of_the_bonded_atoms_when_clean_eV": -1.9, "largest_move_of_a_slab_atom_Å": 0.13, "wavenumbers_cm-1": "68i 24 76 79 146 153 191 212 222 241 246 291 327 341 398 435 492 553 571 780 782 868 989 1079 1092 1152 1203 1385 1412 1417 1429 1439 1448 2948 2952 3020 3026 3049 3055", "structure_Å": "C1 0.00 0.00 2.72; H2 -0.84 -0.69 2.57; H3 0.09 0.25 3.79; H4 0.93 -0.47 2.38; N5 -0.26 1.26 1.96; C6 -1.54 1.85 2.44; H7 -2.34 1.10 2.33; H8 -1.43 2.12 3.50; H9 -1.80 2.74 1.86; Si10 1.18 2.46 2.10; F11 1.30 2.62 3.72; F12 2.46 1.42 2.09; F13 0.33 3.92 2.06; Si(s) -0.11 1.10 0.02; Ni(s) 1.45 2.71 -0.39"}}, "notes": ["SiF3N(CH3)2* is taken as it lands from the gas, with no full bond from its Si to the slab. A form with one may be much lower, and may be the one in which it lands on another face.", "In RPBE the reactant lies above the free molecule at this structure, so that method's rates here mean little."], "run_times": ["a search for a fragment's poses with the learned potential PET-MAD (103 atoms): 1,139 s on 16 vCPUs (Intel Xeon).", "a search for a step's saddles with the learned potential PET-MAD (103 atoms): 2,477 s on 16 vCPUs (Intel Xeon).", "rev-vdW-DF2 search for a saddle and its ends in our DFT code, with the learned potential PET-MAD choosing the steps, 2 runs (103 atoms): 496 to 4,748 s each on 16 vCPUs (AMD EPYC).", "rev-vdW-DF2 relaxation of a slab in our DFT code (90 atoms): 40 s on 16 vCPUs (AMD EPYC).", "rev-vdW-DF2 single point on a slab in our DFT code, with a search for lower electronic states, 3 runs (90 to 103 atoms): 25 to 306 s each on 16 vCPUs (AMD EPYC).", "r²SCAN+rVV10 single point on a slab in our DFT code, with a search for lower electronic states, 2 runs (90 to 103 atoms): 171 to 198 s each on 16 vCPUs (AMD EPYC).", "optB88-vdW single point on a slab in our DFT code, with a search for lower electronic states, 2 runs (90 to 103 atoms): 38 to 50 s each on 16 vCPUs (AMD EPYC).", "RPBE single point on a slab in our DFT code, with a search for lower electronic states, 2 runs (90 to 103 atoms): 40 to 52 s each on 16 vCPUs (AMD EPYC).", "searches for saddles and their ends with a learned potential, and not DFT (103 atoms): 26 s on one shared H100.", "rev-vdW-DF2 force constants of an adsorbate by finite differences in our DFT code, 3 runs (103 atoms): 425 to 748 s each on 16 vCPUs (AMD EPYC)."]}